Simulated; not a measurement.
{"material": "amorphous La₅₆Hf₄₄ oxide", "family": "amorphous high-κ oxides", "design": {"base": "Hf", "second": "La", "second_percent": 56, "third": null, "third_percent": 0, "fourth": null, "fourth_percent": 0, "nitrogen": 0}, "nominal_atomic_percent": {"Hf": 16.18, "La": 20.59, "O": 63.24}, "method": "One cell of this glass, which learned potentials quenched from the melt and DFT then relaxed. One cell's values scatter about the glass's. Springs kept the hot anions from pairing. So fast a quench leaves more disorder than a real glass has, and the composition may really crystallise or unmix. VASP then calculated the cells in r²SCAN+rVV10 at one k-point, without spin. A cell counts as relaxed if no force is over 0.15 eV/Å. A learned potential proposes how the ions follow a strain or a field, and directions in which it slides are pinned. That can leave one cell's modulus a fifth too high. The moduli are Voigt's averages, an upper bound. Neighbours are counted within 1.32 times the cation's usual distance to its three nearest anions, and their means are over the cations. The mean bond length averages each kind of bond's median. The formation energy is from the elements' crystals and molecules, whose runs had their own cutoff and k-meshes, with no correction. The electrons' responses are plain r²SCAN's. The spectrum is of independent electrons on a finer mesh, with the empty bands raised by HSE06's shift. Tauc's line is fitted where α is 30,000 to 200,000 per cm, and no gap is given where it ends well below the cells' lowest transitions. The index is at 633 nm, from ε∞ in a finite field, with that spectrum's dispersion.", "check_against_measurements": {"summary": "Against measurements on dense films and bulk glasses of oxides and oxynitrides, this method's mean error, and its root-mean-square error in a change, were: density 1% low and 5% (45 cases); Young's modulus 18% low and 21% (29 cases); index 1% high and 3% (34 cases); dielectric constant κ 3% low and 37% (76 cases); Tauc gap 13% low and 23% (31 cases, and 1 with no value). Over amorphous materials of all sorts, they were 1% high and 2% for 50 bond lengths, and 1% high and 13% for 53 coordination numbers. No formation energy or thermal conductivity was compared.", "properties": {"density": {"bar": "met", "least_change_taken_as_resolved": "12%"}, "Young's modulus": {"bar": "missed, with an error in a change of 21% (23% among films), against a bar of 11% and 64% for predicting no change", "least_change_taken_as_resolved": "26%"}, "refractive index": {"bar": "missed, with an error in a change of 4.1% among films, against a bar of 3.5% and 19% for predicting no change", "least_change_taken_as_resolved": "7%"}, "dielectric constant κ": {"bar": "missed, with an error in a change of 37% (45% among films), against a bar of 15% and 90% for predicting no change", "least_change_taken_as_resolved": "57%"}, "Tauc gap": {"bar": "missed, with an error in a change of 23%, against a bar of 9% and 39% for predicting no change", "least_change_taken_as_resolved": "26%"}, "mean bond length": {"bar": "missed, with an error in a change of 2.7% among films, against a bar of 2% and 22% for predicting no change", "least_change_taken_as_resolved": "4%"}, "mean coordination number": {"bar": "missed, with an error in a change of 13% (15% among films), against a bar of 10% and 69% for predicting no change", "least_change_taken_as_resolved": "17%"}}}, "known_limit": "In the comparison with measurements, five of nine films with much La or Zr had a calculated κ of 1.6 to 1.8 times the measured one, though two of LaLuO₃ had a third too little. So a rise in κ that comes from adding either may not be real.", "atoms_in_the_cell": {"Hf": 16, "La": 20, "O": 62}, "density_g_per_cm3": 7.709, "youngs_modulus_gpa": 99.428, "mean_coordination": 6.806, "mean_bond_length_angstrom": 2.334, "formation_energy_ev_per_atom": -3.762, "bulk_modulus_gpa": 103.882, "shear_modulus_gpa": 37.087, "failures": [], "structure_from_the_learned_potential": {"cubic_cell_side_angstrom": 11.303, "positions_angstrom": {"Hf": [[4.886, 9.599, 8.168], [0.03, 1.485, 10.729], [6.267, 0.457, 0.045], [8.331, 0.668, 9.069], [1.794, 9.028, 9.674], [3.092, 1.206, 9.924], [8.66, 4.303, 9.927], [1.757, 3.504, 1.673], [10.688, 4.642, 3.546], [5.493, 0.675, 5.683], [10.204, 9.655, 7.198], [8.837, 0.689, 5.255], [8.151, 6.375, 2.098], [5.018, 6.616, 9.157], [3.521, 9.311, 4.418], [5.278, 6.008, 6.027]], "La": [[7.982, 4.009, 5.456], [8.113, 8.064, 9.558], [0.322, 0.95, 3.687], [10.458, 6.134, 7.542], [10.832, 8.029, 4.137], [7.168, 8.489, 5.362], [8.811, 2.458, 1.563], [3.071, 3.332, 6.208], [5.607, 4.4, 0.523], [5.838, 3.068, 8.342], [10.97, 2.593, 7.205], [11.116, 6.749, 0.112], [5.045, 8.392, 0.857], [2.27, 4.591, 9.636], [3.247, 6.245, 3.162], [9.097, 10.074, 1.574], [1.991, 0.036, 6.801], [4.392, 1.438, 2.614], [1.725, 10.243, 1.389], [2.243, 7.167, 6.795]], "O": [[3.463, 8.046, 8.664], [3.433, 8.698, 2.479], [9.102, 0.511, 3.243], [5.806, 8.484, 9.781], [4.071, 5.337, 7.911], [1.299, 2.097, 5.552], [1.142, 4.712, 7.499], [9.083, 4.151, 7.855], [6.52, 10.186, 1.166], [11.123, 9.716, 2.722], [3.501, 9.458, 6.491], [5.752, 7.515, 7.347], [1.906, 2.025, 8.396], [8.139, 1.324, 7.178], [8.347, 0.465, 11.224], [10.419, 6.267, 2.417], [1.985, 7.716, 4.516], [10.303, 1.222, 9.048], [4.524, 1.464, 7.294], [9.557, 6.14, 9.729], [10.769, 0.609, 1.054], [1.723, 2.615, 11.034], [4.158, 1.913, 4.752], [3.076, 9.061, 11.206], [1.497, 0.045, 10.528], [3.748, 3.835, 2.003], [7.529, 2.569, 9.832], [4.214, 0.547, 0.243], [0.734, 9.885, 8.14], [4.205, 6.083, 10.877], [8.697, 7.686, 0.599], [5.76, 4.036, 6.236], [4.82, 7.596, 4.702], [10.268, 5.434, 5.297], [1.411, 4.776, 3.328], [8.425, 7.988, 3.319], [6.131, 6.356, 1.884], [6.308, 0.003, 9.371], [2.061, 10.694, 4.368], [9.064, 10.092, 8.849], [6.117, 10.295, 6.722], [5.013, 10.691, 4.169], [7.105, 6.124, 5.246], [4.22, 3.008, 9.981], [0.019, 8.11, 6.4], [2.103, 1.518, 2.259], [10.15, 3.259, 10.84], [9.009, 9.933, 5.471], [11.07, 3.02, 2.355], [1.064, 7.099, 9.221], [8.875, 7.953, 7.375], [6.641, 5.363, 9.479], [10.757, 0.194, 6.284], [8.609, 4.476, 3.139], [7.027, 1.554, 4.814], [3.391, 10.75, 8.863], [0.371, 8.925, 11.195], [1.481, 5.156, 0.488], [6.365, 2.109, 1.284], [8.029, 4.732, 0.559], [9.839, 2.495, 5.02], [3.454, 5.446, 5.292]]}}, "structure_relaxed_by_dft": {"cubic_cell_side_angstrom": 11.259, "positions_angstrom": {"Hf": [[4.847, 9.512, 8.205], [0.141, 1.491, 10.41], [6.216, 0.397, 0.131], [8.148, 0.652, 8.984], [1.75, 9.033, 9.669], [3.2, 1.18, 9.871], [8.667, 4.307, 9.812], [1.838, 3.411, 1.71], [10.695, 4.63, 3.489], [5.608, 0.739, 5.913], [10.113, 9.663, 7.125], [8.725, 0.701, 5.058], [8.177, 6.354, 2.048], [4.933, 6.568, 9.188], [3.564, 9.306, 4.457], [5.262, 6.006, 6.04]], "La": [[7.92, 4.009, 5.334], [8.011, 7.992, 9.427], [0.354, 0.945, 3.716], [10.388, 6.147, 7.433], [10.81, 8.08, 4.065], [7.102, 8.493, 5.285], [8.89, 2.411, 1.407], [3.039, 3.376, 6.183], [5.638, 4.328, 0.551], [5.839, 3.162, 8.326], [10.885, 2.649, 7.137], [11.071, 6.703, 0.04], [5.059, 8.311, 0.91], [2.216, 4.526, 9.666], [3.218, 6.209, 3.145], [9.201, 10.013, 1.386], [1.979, 0.028, 6.804], [4.534, 1.411, 2.809], [1.84, 10.293, 1.37], [2.207, 7.176, 6.78]], "O": [[3.407, 7.962, 8.682], [3.485, 8.791, 2.501], [9.093, 0.533, 3.111], [5.743, 8.417, 9.823], [4.062, 5.269, 7.912], [1.284, 2.087, 5.583], [1.117, 4.663, 7.492], [8.926, 4.144, 7.724], [6.523, 10.099, 1.25], [11.141, 9.821, 2.711], [3.456, 9.354, 6.524], [5.723, 7.477, 7.389], [1.681, 1.959, 8.564], [7.564, 1.273, 7.072], [8.253, 0.412, 11.098], [10.468, 6.282, 2.385], [1.986, 7.703, 4.458], [10.09, 1.23, 8.888], [4.405, 1.478, 7.487], [9.495, 6.149, 9.597], [10.705, 0.735, 0.808], [1.825, 2.544, 11.069], [4.162, 1.817, 4.936], [3.062, 8.972, 11.178], [1.552, 11.245, 10.457], [3.825, 3.793, 2.084], [7.529, 2.573, 9.8], [4.157, 0.519, 0.325], [0.659, 9.855, 8.118], [4.185, 6.021, 10.92], [8.683, 7.663, 0.525], [5.704, 4.006, 6.16], [4.822, 7.571, 4.703], [10.261, 5.326, 5.268], [1.478, 4.672, 3.394], [8.434, 7.955, 3.27], [6.161, 6.301, 1.884], [6.135, 11.235, 9.404], [2.089, 10.665, 4.443], [8.919, 10.061, 8.745], [6.087, 10.2, 6.809], [5.114, 10.632, 4.377], [7.082, 6.133, 5.26], [4.227, 3.021, 9.98], [0.004, 8.131, 6.323], [2.208, 1.48, 2.361], [10.32, 3.362, 10.517], [8.932, 9.93, 5.372], [11.078, 2.987, 2.336], [0.999, 7.082, 9.178], [8.82, 7.942, 7.259], [6.609, 5.363, 9.471], [10.627, 0.233, 6.224], [8.626, 4.481, 3.07], [6.935, 1.552, 4.604], [3.321, 10.643, 8.84], [0.324, 8.916, 11.192], [1.515, 5.123, 0.573], [6.397, 2.07, 1.313], [8.116, 4.705, 0.509], [9.75, 2.463, 4.977], [3.435, 5.466, 5.298]]}}, "run_times": ["melt and quench on the learned potential PET-MAD-S 1.6 (with VASP's single points, to correct its pressure), 5 runs (98 to 103 atoms): 4,587 to 21,232 s each on 4 vCPUs (AMD EPYC, Intel Xeon).", "r²SCAN+rVV10 relaxation in VASP, 6 runs (98 to 103 atoms): 554 to 2,080 s each on 16 vCPUs (AMD EPYC, Intel Xeon).", "r²SCAN response to a field in VASP, 4 runs (98 to 103 atoms): 2,060 to 3,703 s each on 16 vCPUs (AMD EPYC, Intel Xeon).", "r²SCAN response to a field in VASP (again, by damped steps, as the Born charges had missed their sum rule), 2 runs (98 atoms): 1,827 to 5,040 s each on 16 vCPUs (AMD EPYC, Intel Xeon).", "r²SCAN+rVV10 force constants in VASP, 4 runs (98 to 103 atoms): 771 to 2,545 s each on 16 vCPUs (AMD EPYC, Intel Xeon).", "r²SCAN+rVV10 elastic constants in VASP, 6 runs (98 to 103 atoms): 1,272 to 6,856 s each on 16 vCPUs (AMD EPYC, Intel Xeon).", "HSE06 levels in VASP, 4 runs (98 to 103 atoms): 362 to 564 s each on 16 vCPUs (AMD EPYC, Intel Xeon).", "r²SCAN optical spectrum in VASP, 4 runs (98 to 103 atoms): 865 to 2,840 s each on 16 vCPUs (AMD EPYC, Intel Xeon).", "melt and quench on the learned potential PET-MAD-S 1.6 (98 atoms): 5,265 s on 4 vCPUs (AMD EPYC)."]}